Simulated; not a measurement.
{"formula": "CoPtF6", "space_group": "P-31c", "property": "refractive index and optical absorption", "method": {"name": "r²SCAN+U by independent particles, moved to HSE06's gap, without excitons, local fields, phonons or spin–orbit coupling", "program": "dft", "known_error": "We have no test on magnets, and in our tests on 54 other crystals with direct gaps over 1.2 eV, it missed the refractive index measured below the gap by 3% on average."}, "notes": ["In a magnet one shift for all transitions is crude, and those within an ion's own shell, which colour many such crystals, are missing. If p, d or f levels of Pt form a band edge, spin–orbit coupling mixes them, which can brighten a weak or forbidden transition, though not one that parity forbids.", "Spin–orbit coupling, which is left out, narrows the band gap by an estimated 0.09 eV, and may move the onsets by as much.", "The onsets share the error of HSE06's gap. In our tests on 44 magnetic insulators of 3d metals, HSE06 missed the measured gap, mostly an edge of absorption, by 0.7 eV on average, and was usually too wide.", "The remaining notes are on the crystal's structure and ground state.", "In our tests on five chlorides and bromides, the gap in r²SCAN with a U was up to 1.5 eV too narrow. We have tested no fluoride, whose gap may be several eV too narrow.", "r²SCAN+U can choose the wrong magnetic order, or give one to a crystal that really has none."], "caution": "The crystal's structure or ground state is in some doubt; see the notes after the results.", "structure": {"cell": {"a": 4.906, "c": 9.219}, "sites": [["Co", "2c", "1/3", "2/3", 0.25], ["Pt", "2b", 0, 0, 0], ["F", "12i", 0.0005, 0.325, 0.122]], "relaxed_in": "r²SCAN+U (U = 2.3 eV on Co)", "starting_structure": "a calculated one from the Alexandria database"}, "values": {"refractive_index_at_long_wavelengths": 1.8, "electronic_permittivity": 3.23, "refractive_index_at_589_nm": 1.85, "refractive_index_at_589_nm_by_polarisation": {"across c": 1.84, "along c": 1.88}, "birefringence_at_long_wavelengths": 0.03, "birefringence_at_589_nm": 0.041, "abbe_number": 19, "onset_of_direct_absorption_at_1_per_μm_eV": 3.48, "onset_above_band_gap_eV": 0.09, "onset_of_direct_absorption_at_10_per_μm_eV": 3.67, "direct_absorption_at_589_nm_per_μm": 0, "efficiency_of_an_ideal_solar_cell_0.5_μm_thick_by_direct_absorption_percent": 1.3}, "ground_state": {"method": "r²SCAN+U", "program": "dft", "energy_above_hull_meV_per_atom": 11, "magnetic_order": "ferromagnetic", "kind_of_order_is_decided_in_this_method": false}, "notes_on_the_results": {"notes": ["Every transition is moved up by 1.07 eV, which makes the least direct gap 3.42 eV, as in HSE06. The band gap in HSE06 is 3.39 eV, and without phonons nothing is absorbed between the two.", "The transition across r²SCAN+U's least direct gap, at M, is forbidden or nearly so: its Kane energy 2|p|²/m is under 0.01 eV. The first transition at that point whose mean Kane energy is 1 eV or more lies 1.59 eV higher.", "The polarisations' onsets lie close together: their spread, from where one reaches 1 per μm to where all do, is 0.05 eV.", "Up to 10 eV, the mean ε₂, smoothed by 0.1 eV, has 6 peaks, of which the lowest in energy and the most prominent are 1.2 at 3.8 eV, 1.8 at 5.1 eV, 3.4 at 7.3 eV and 5.3 at 8.5 eV.", "The remaining notes are on the crystal's structure and ground state.", "The crystal lies 11 meV per atom above another structure of this formula, a measured one (COD 1536613) in space group R-3.", "The magnetic order is undecided, since the lowest states are too close to rank with confidence."]}, "run_times": {"this_property": ["HSE06 single point with band energies (16 atoms, 48 k-points, bands at 3 k-points, spin-polarised): 52 s on 16 vCPUs (AMD EPYC).", "r²SCAN+U single point with independent-particle optics (16 atoms, 256 k-points, 144 bands, k·p interpolation between the k-points, spin-polarised): 54 s on 16 vCPUs (AMD EPYC).", "r²SCAN+U single point with independent-particle optics (16 atoms, 256 k-points, 1 k-point for the optics, 43 empty bands, spin-polarised): 27 s on 16 vCPUs (AMD EPYC).", "Together these used 35 vCPU-minutes."]}}